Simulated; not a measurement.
{"property": "hyperfine couplings of a paramagnetic defect, as ESR and ENDOR would see them", "host": "bixbyite In₂O₃", "formula": "In2O3", "defect": "N on a site of O next to Sn on a site of In", "symbol": "N_O–Sn_In", "charge": 1, "spin_S": "1/2", "lies_on": "site 1 of In's 2 kinds (6 O at a mean 2.18 Å in the crystal)", "method": "Every coupling is calculated by DFT, and not measured, in the plane-wave PAW program VASP 6.6.1 (a patched build), with the tensors as in Szász, Hornos, Marsman and Gali (Phys. Rev. B 88, 075202). Each is under its method's name: the screened hybrid HSE06; DD-PBE0, an unscreened hybrid with a share of 1/ε∞ = 0.232 of exact exchange (with ε∞ from r²SCAN in our DFT code); the meta-GGA r²SCAN; or the GGA PBEsol. With less exact exchange a trapped carrier tends to spread further. The cell has 160 sites, on r²SCAN's lattice from our DFT code, with the Γ point alone, a cutoff of 400 eV and the PAW files In_d, N, O and Sn_d_GW. The starting structure and the spin came from an earlier search over sites, shapes and spins, in r²SCAN and HSE06 in our DFT code. HSE06 relaxed it at that spin, aiming at forces under 0.05 eV/Å. Each method was then made self-consistent at that one structure and spin, from HSE06's orbitals. The contact term includes VASP's perturbative term for the core's polarisation at N and O, which VASP finds with a GGA's potential in every method. It leaves out the frozen core's polarisation at In and Sn. The calculation is scalar-relativistic, with no spin–orbit coupling, and so has no g shift and no orbital term. It has no vibrations either. Nuclear spins, moments and abundances are from EasySpin's table, after Stone (IAEA INDC(NDS)-0658 and 0650).", "lab_check": "For nuclei other than transition-metal guests' own, the method passed its check against 73 measured couplings of 45 centres: HSE06's median error in a coupling's size was 7%, with 65 within 30%. DD-PBE0's was 7%, r²SCAN's 10% and PBEsol's 19%. HSE06's median error in 16 measured quadrupole couplings' sizes was 8%, and 58 of 71 centres had the point group of their source's model. Signs weren't checked, and many of the measured values were read from abstracts or from others' tables. Another 8 measured centres have no finished calculation.", "known_error": "In tests in HSE06 on a few centres, the largest coupling of the atom with the most spin changed by up to 7% in a cell twice as large (5 centres, in SiC, AlN, Si₃N₄ and HfO₂), by up to 3% with a higher cutoff and finer grids (9 centres), and by under 1% when relaxed further (10). In the first two of those tests, weaker couplings changed by up to 11% and 6%. All of those were at the Γ point. For five more centres in smaller cells of InGaZnO₄, In₂O₃ and ZnO, three of them at a mean-value point, the higher cutoff and finer grids changed none by over 4%. In narrower gaps the spin reaches further, and the errors are larger: for Se⁺ in Si, in PBEsol, 512 sites on a mesh changed the nearest Si's coupling by about 20%, and a weaker one by over a factor of two. Each PAW file was tested on a few small radicals or free ions, against all-electron X2C in PySCF in the same functional, with the coupling's operator by our own code. Each isotope below has VASP's error in a for the worst test with s-like spin, and for the worst with pure p or d spin, whose a comes from polarisation alone, where there was such a test. Those errors are percentages of the all-electron HSE06 value, and a positive one lies on the side away from zero. With p or d spin, much of r²SCAN's and PBEsol's difference from HSE06 in a is this error in the core's treatment, so b and the atoms' spins compare the functionals more fairly. The field gradients weren't tested in that way. Quadrupole couplings of B, Zn, Ga, Ge and In may be somewhat off. Searching 61 defects again, with three times the random moves, found a lower state at 7 of their 183 stable charges (4%).", "definitions": "Couplings are for H = S·A·I, with the state's whole spin S, and include the sign of the isotope's magnetic moment. The isotropic part a is the contact term. The axial part b is half of the dipolar principal value of largest size, so an axial tensor has a + 2b along its axis and a − b across it. At g = 2, 28.0 MHz splits a line by 1 mT. Vzz is the electric field gradient's principal value of largest size, and η is |Vxx − Vyy|/|Vzz|. In the methods other than HSE06, b and Vzz are from the principal values whose axes lie nearest to HSE06's. An atom's spin is the net spin, in electrons, of all the space that is nearer to it than to any other atom, so a vacancy's is shared among its neighbours. The parts by angular momentum are those within its PAW sphere, which misses much of a diffuse orbital and can take in some of a neighbour's. Places are in Å from the defect's middle. They and the axes are in the Cartesian frame of the primitive cell below. A small v is a vacancy.", "structure_in_HSE06": {"in_words": "One N lies on a 4-fold site of O, with 1 Sn at 2.12 Å, 3 In at 2.17 to 2.51 Å and 1 O at 2.77 Å. One Sn lies on a 6-fold site of In, with 5 O at 2.07 to 2.11 Å and 1 N at 2.12 Å. Those two atoms are 2.12 Å apart.", "atoms_as_element_x_y_z_spin": ["N 0.62 -0.42 0.75 0.83", "Sn -0.62 0.42 -0.75 -0.01", "O -1.90 1.29 -2.13 0.00", "O -1.53 1.80 0.54 0.01", "O 0.76 1.72 -1.67 0.00", "O 0.33 -0.98 -2.01 0.04", "O -2.04 -0.87 0.12 0.00", "In 2.32 0.43 1.78 -0.01", "In -0.61 -2.14 1.45 -0.01", "In 2.00 -1.84 -0.80 0.01", "O 0.74 1.38 2.90 0.04", "O 0.85 -3.28 0.19 0.03", "O 3.47 -1.03 0.55 0.03"]}, "spin_on_all_atoms_by_element": {"HSE06": {"In": 0.0, "N": 0.83, "O": 0.17, "Sn": -0.01}, "DD-PBE0": {"In": 0.0, "N": 0.83, "O": 0.18, "Sn": -0.01}, "r²SCAN": {"In": 0.0, "N": 0.8, "O": 0.21, "Sn": -0.01}, "PBEsol": {"In": 0.01, "N": 0.71, "O": 0.29, "Sn": -0.01}}, "isotopes": {"¹¹⁹Sn": {"I": "1/2", "γ/2π_MHz/T": -15.966, "natural_abundance_percent": 8.59, "tests_on_radicals": {"with s-like spin": {"all_electron_a_in_HSE06_MHz": -4108, "VASP's_error_percent": {"HSE06": -2, "r²SCAN": -3, "PBEsol": 4}}, "with pure p spin": {"all_electron_a_in_HSE06_MHz": -1134, "VASP's_error_percent": {"HSE06": -9, "r²SCAN": -22, "PBEsol": 8}}, "VASP's_error_in_b_in_HSE06_percent": 0}}, "¹⁴N": {"I": "1", "γ/2π_MHz/T": 3.078, "Q_barn": 0.02044, "natural_abundance_percent": 99.632, "tests_on_radicals": {"with s-like spin": {"all_electron_a_in_HSE06_MHz": 127, "VASP's_error_percent": {"HSE06": 2, "r²SCAN": 13, "PBEsol": 5}}, "with pure p spin": {"all_electron_a_in_HSE06_MHz": 26.2, "VASP's_error_percent": {"HSE06": 6, "r²SCAN": 67, "PBEsol": 22}}, "VASP's_error_in_b_in_HSE06_percent": 3}}, "¹¹⁵In": {"I": "9/2", "γ/2π_MHz/T": 9.386, "Q_barn": 0.77, "natural_abundance_percent": 95.71, "tests_on_radicals": {"with s-like spin": {"all_electron_a_in_HSE06_MHz": 3007, "VASP's_error_percent": {"HSE06": -3, "r²SCAN": 0, "PBEsol": 1}}, "with pure p spin": {"all_electron_a_in_HSE06_MHz": -489, "VASP's_error_percent": {"HSE06": -3, "r²SCAN": 2, "PBEsol": -2}}, "VASP's_error_in_b_in_HSE06_percent": 0}}, "¹⁷O": {"I": "5/2", "γ/2π_MHz/T": -5.774, "Q_barn": -0.0256, "natural_abundance_percent": 0.038, "tests_on_radicals": {"with s-like spin": {"all_electron_a_in_HSE06_MHz": -275, "VASP's_error_percent": {"HSE06": 3, "r²SCAN": 15, "PBEsol": 6}}, "with pure p spin": {"all_electron_a_in_HSE06_MHz": -58.8, "VASP's_error_percent": {"HSE06": 5, "r²SCAN": 69, "PBEsol": 19}}, "VASP's_error_in_b_in_HSE06_percent": 2}}}, "about_the_shells": "No symmetry was imposed on the runs. The approximate point group has those of the crystal's operations that keep the nearby atoms within 0.07 Å (0.2 Å in a flexible network, if its bonds match), and the main spins and their couplings within 15%, in HSE06 or on a mesh if one was run. Spins and tensors are averaged over it, since the supercell and its k-point often have less symmetry than the defect. Where they split like nuclei by more than that, the group found is too low. A shell is the nuclei of one element that lie about as far from the defect's middle and whose principal values match within about 5% of the largest, by symmetry or by chance. Its values are their mean, and its place, neighbours and axis are those of one of them. Only the defect's own atoms, those with the most spin and the most strongly coupled are given, and none that lies nearly as close to the defect's image in the next cell. The values are for one frozen structure, whose spin can be gathered on fewer atoms than ESR finds. A real centre that hops or tunnels between like distortions shows their average, and one on another of the host's sites may differ.", "approximate_point_group": "C1", "shells": [{"nucleus": "¹¹⁹Sn", "count": 1, "role": "the defect's own", "place_Å": "-0.62 0.42 -0.75", "from_the_nearest_atom_with_the_most_spin_Å": 2.12, "neighbours": "5 O at 2.07 to 2.11 Å and 1 N at 2.12 Å", "spin_on_each_atom": {"HSE06": -0.006, "DD-PBE0": -0.006, "r²SCAN": -0.007, "PBEsol": -0.005}, "spin_in_its_sphere_in_HSE06": {"s": -0.007, "p": -0.008, "d": 0.001, "f": 0.003}, "isotropic_a_MHz": {"HSE06": 348, "DD-PBE0": 342, "r²SCAN": 351, "PBEsol": 334}, "axial_b_MHz": {"HSE06": 8.15, "DD-PBE0": 7.98, "r²SCAN": 8.6, "PBEsol": 5.9}, "principal_values_in_HSE06_MHz": [364, 341, 339], "axis_of_b_in_HSE06": "0.69 -0.32 0.65"}, {"nucleus": "¹⁴N", "count": 1, "role": "the defect's own and the one with the most spin in HSE06", "place_Å": "0.62 -0.42 0.75", "neighbours": "1 Sn at 2.12 Å and 3 In at 2.17 to 2.51 Å", "spin_on_each_atom": {"HSE06": 0.833, "DD-PBE0": 0.83, "r²SCAN": 0.802, "PBEsol": 0.71}, "spin_in_its_sphere_in_HSE06": {"s": 0.019, "p": 0.527}, "isotropic_a_MHz": {"HSE06": 24.4, "DD-PBE0": 23.7, "r²SCAN": 50.1, "PBEsol": 19.9}, "core's_part_of_a_in_HSE06_MHz": -38.2, "axial_b_MHz": {"HSE06": 36.8, "DD-PBE0": 36.7, "r²SCAN": 36.2, "PBEsol": 31.2}, "principal_values_in_HSE06_MHz": [97.9, -12.6, -12.1], "axis_of_b_in_HSE06": "-0.45 0.56 0.69", "quadrupole_coupling_eQVzz/h_MHz": {"HSE06": 5.02, "DD-PBE0": 5.01, "r²SCAN": 4.78, "PBEsol": 4.09}, "η_in_HSE06": 0.26}, {"nucleus": "¹¹⁵In", "count": 1, "place_Å": "2.00 -1.84 -0.80", "from_the_nearest_atom_with_the_most_spin_Å": 2.51, "neighbours": "5 O at 2.09 to 2.24 Å and 1 N at 2.51 Å", "spin_on_each_atom": {"HSE06": 0.013, "DD-PBE0": 0.013, "r²SCAN": 0.011, "PBEsol": 0.014}, "spin_in_its_sphere_in_HSE06": {"s": -0.007, "p": 0.001, "d": 0.013}, "isotropic_a_MHz": {"HSE06": -209, "DD-PBE0": -208, "r²SCAN": -242, "PBEsol": -157}, "axial_b_MHz": {"HSE06": 12.8, "DD-PBE0": 12.8, "r²SCAN": 11.1, "PBEsol": 10.6}, "principal_values_in_HSE06_MHz": [-223, -221, -183], "axis_of_b_in_HSE06": "-0.49 0.66 0.57", "quadrupole_coupling_eQVzz/h_MHz": {"HSE06": -156, "DD-PBE0": -155, "r²SCAN": -146, "PBEsol": -143}, "η_in_HSE06": 0.38}, {"nucleus": "¹¹⁵In", "count": 1, "place_Å": "2.32 0.43 1.78", "from_the_nearest_atom_with_the_most_spin_Å": 2.17, "neighbours": "5 O at 2.16 to 2.23 Å and 1 N at 2.17 Å", "spin_on_each_atom": {"HSE06": -0.006, "DD-PBE0": -0.006, "r²SCAN": -0.007, "PBEsol": -0.005}, "spin_in_its_sphere_in_HSE06": {"s": -0.006, "p": -0.006, "d": 0.001}, "isotropic_a_MHz": {"HSE06": -166, "DD-PBE0": -163, "r²SCAN": -170, "PBEsol": -166}, "axial_b_MHz": {"HSE06": -0.92, "DD-PBE0": -0.84, "r²SCAN": -1.28, "PBEsol": 0.32}, "principal_values_in_HSE06_MHz": [-168, -166, -164], "quadrupole_coupling_eQVzz/h_MHz": {"HSE06": -148, "DD-PBE0": -147, "r²SCAN": -144, "PBEsol": -145}, "η_in_HSE06": 0.75}, {"nucleus": "¹¹⁵In", "count": 1, "place_Å": "-0.61 -2.14 1.45", "from_the_nearest_atom_with_the_most_spin_Å": 2.22, "neighbours": "5 O at 2.13 to 2.33 Å and 1 N at 2.22 Å", "spin_on_each_atom": {"HSE06": -0.006, "DD-PBE0": -0.005, "r²SCAN": -0.006, "PBEsol": -0.005}, "spin_in_its_sphere_in_HSE06": {"s": -0.006, "p": -0.006, "d": 0.001}, "isotropic_a_MHz": {"HSE06": -143, "DD-PBE0": -140, "r²SCAN": -141, "PBEsol": -136}, "axial_b_MHz": {"HSE06": -3.34, "DD-PBE0": -3.27, "r²SCAN": -3.61, "PBEsol": -2.52}, "principal_values_in_HSE06_MHz": [-149, -140, -139], "axis_of_b_in_HSE06": "0.67 0.64 -0.37", "quadrupole_coupling_eQVzz/h_MHz": {"HSE06": -77.4, "DD-PBE0": -77.3, "r²SCAN": -74.5, "PBEsol": -76.9}, "η_in_HSE06": 0.93}, {"nucleus": "¹⁷O", "count": 1, "place_Å": "0.74 1.38 2.90", "from_the_nearest_atom_with_the_most_spin_Å": 2.81, "neighbours": "4 In at 2.16 to 2.23 Å", "spin_on_each_atom": {"HSE06": 0.044, "DD-PBE0": 0.045, "r²SCAN": 0.055, "PBEsol": 0.075}, "spin_in_its_sphere_in_HSE06": {"s": 0.002, "p": 0.04}, "isotropic_a_MHz": {"HSE06": -12.3, "DD-PBE0": -12.0, "r²SCAN": -14.4, "PBEsol": -8.18}, "core's_part_of_a_in_HSE06_MHz": 6.64, "axial_b_MHz": {"HSE06": -8.02, "DD-PBE0": -8.15, "r²SCAN": -9.75, "PBEsol": -12.3}, "principal_values_in_HSE06_MHz": [-28.4, -4.48, -4.11], "axis_of_b_in_HSE06": "0.06 0.65 0.76", "quadrupole_coupling_eQVzz/h_MHz": {"HSE06": 0.98, "DD-PBE0": 0.96, "r²SCAN": 0.82, "PBEsol": 0.64}, "η_in_HSE06": 0.34}, {"nucleus": "¹⁷O", "count": 1, "place_Å": "0.33 -0.98 -2.01", "from_the_nearest_atom_with_the_most_spin_Å": 2.82, "neighbours": "1 Sn at 2.11 Å and 3 In at 2.21 to 2.29 Å", "spin_on_each_atom": {"HSE06": 0.04, "DD-PBE0": 0.04, "r²SCAN": 0.043, "PBEsol": 0.051}, "spin_in_its_sphere_in_HSE06": {"s": 0.001, "p": 0.036}, "isotropic_a_MHz": {"HSE06": -8.99, "DD-PBE0": -8.71, "r²SCAN": -9.44, "PBEsol": -5.12}, "core's_part_of_a_in_HSE06_MHz": 5.96, "axial_b_MHz": {"HSE06": -7.52, "DD-PBE0": -7.58, "r²SCAN": -8.03, "PBEsol": -8.76}, "principal_values_in_HSE06_MHz": [-24.0, -1.77, -1.16], "axis_of_b_in_HSE06": "0.33 -0.08 0.94", "quadrupole_coupling_eQVzz/h_MHz": {"HSE06": 2.72, "DD-PBE0": 2.72, "r²SCAN": 2.65, "PBEsol": 2.58}, "η_in_HSE06": 0.36}, {"nucleus": "¹⁷O", "count": 1, "place_Å": "0.85 -3.28 0.19", "from_the_nearest_atom_with_the_most_spin_Å": 2.92, "neighbours": "4 In at 2.10 to 2.24 Å", "spin_on_each_atom": {"HSE06": 0.033, "DD-PBE0": 0.034, "r²SCAN": 0.037, "PBEsol": 0.046}, "spin_in_its_sphere_in_HSE06": {"s": 0.001, "p": 0.031}, "isotropic_a_MHz": {"HSE06": -5.59, "DD-PBE0": -5.35, "r²SCAN": -6.36, "PBEsol": -3.12}, "core's_part_of_a_in_HSE06_MHz": 5.19, "axial_b_MHz": {"HSE06": -6.56, "DD-PBE0": -6.61, "r²SCAN": -7.19, "PBEsol": -8.03}, "principal_values_in_HSE06_MHz": [-18.7, 1.32, 0.62], "axis_of_b_in_HSE06": "0.19 0.98 -0.11", "quadrupole_coupling_eQVzz/h_MHz": {"HSE06": -2.35, "DD-PBE0": -2.34, "r²SCAN": -2.24, "PBEsol": -2.4}, "η_in_HSE06": 0.72}], "agreement_between_methods": {"about": "Each is against HSE06. The overlap is 1 − Σ|s − s′|/Σ(|s| + |s′|) over all atoms, and is 1 where their spins are the same. The counts and the mean are over the shells above that have a principal value of 5 MHz or more in HSE06, and the mean is of the changes' sizes, in the principal value whose axis lies nearest to that of HSE06's largest. DD-PBE0 has nearly HSE06's share of exact exchange in this host, so their agreement is little test.", "DD-PBE0": {"overlap_of_the_atoms'_spins": 1.0, "shells_with_the_same_sign_of_a": "8 of 8", "same_strongest_shell": true, "mean_change_in_the_largest_principal_value_percent": 1}, "r²SCAN": {"overlap_of_the_atoms'_spins": 0.97, "shells_with_the_same_sign_of_a": "8 of 8", "same_strongest_shell": true, "mean_change_in_the_largest_principal_value_percent": 10}, "PBEsol": {"overlap_of_the_atoms'_spins": 0.88, "shells_with_the_same_sign_of_a": "8 of 8", "same_strongest_shell": true, "mean_change_in_the_largest_principal_value_percent": 10}}, "host_crystal": {"space_group": "Ia-3", "primitive_cell_Å": ["5.0785 5.0785 5.0785", "5.0785 -5.0785 -5.0785", "-5.0785 5.0785 -5.0785"], "supercell_matrix": [[-1, 1, 0], [-1, -1, -2], [-1, -2, -1]], "nearest_image_Å": 14.4}, "run_times": ["a rough start in PBEsol or PBEsol+U, an HSE06 relaxation, and the couplings in HSE06 and then in the three other methods, in VASP (160 atoms): 7,336 s on 32 vCPUs (AMD EPYC)."]}